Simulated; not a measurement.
{"formula": "GdAl2", "space_group": "Fd-3m", "property": "the elastic constants, and the bulk, shear and Young's moduli", "method": {"name": "small strains, starting from the crystal as relaxed in RPBE", "program": "our DFT code", "run_in": "RPBE", "as_run": ["Our DFT code strained the relaxed crystal, in RPBE."], "in_general": "The cell is strained slightly along each independent direction, its atoms are relaxed, and the elastic constants are read from the stresses, in the ground state's own method and magnetic order. The moduli are Hill's means for a dense polycrystal at 0 K. They say how a perfect crystal gives at first, and nothing of when it yields or breaks. Our DFT code, VASP or ABINIT gives the forces and stresses, and our own scripts fit the constants to them. Outside our DFT code they also relax the atoms, and they correct VASP's stress for its cutoff."}, "notes": ["Our DFT code strained the relaxed crystal, in RPBE."], "structure": {"origin_choice": 2, "cell": {"a": 7.982}, "sites": [["Gd", "8a", 0.125, 0.125, 0.125], ["Al", "16d", 0.5, 0.5, 0.5]], "relaxed_in": "RPBE", "starting_structure": "a calculated one from the Materials Project"}, "values": {"bulk_modulus_in_GPa": 71, "shear_modulus_in_GPa": 58, "Young's_modulus_in_GPa": 137}, "notes_on_the_results": {"notes": ["Elastic constants in GPa (atoms relaxed under strains of about 2%): C₁₁ = 154, C₁₂ = 30.3, C₄₄ = 55.2.", "A polycrystal, by Hill's mean: bulk modulus 71.5 GPa, shear modulus 57.8 GPa, Young's modulus 137 GPa, Poisson's ratio 0.18."]}, "run_times": {"this_calculation": ["Our DFT code, RPBE relaxation in a fixed cell for the elastic constants, 3 runs (6 atoms, 12×12×12 k-mesh, spin-polarised): from 10 s (1 step) to 23 s (3 steps) on 16 vCPUs, summing to 55 s."]}}